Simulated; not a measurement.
{"formula": "C14H10BrNS", "space_group": "P-1", "property": "Bader charges", "method": {"name": "r²SCAN+rVV10, with Bader's analysis of the density", "program": "our DFT code", "known_error": "In our tests on over 100 crystals, our DFT code's and VASP's mean charges of an element differed by 0.01 e in the median, and by about 0.3 e at most, in perchlorates, where our DFT code's match a calculation with all the electrons."}, "notes": ["Sites are numbered by element in the order of the structure's list, and are given only where an element's atoms differ by 0.05 e or more.", "A Bader charge is not an oxidation state: in a salt it's usually smaller, and in an alloy it also counts how the atoms share the space.", "Our own script averages the atoms' charges, and gives any maximum of the density on a bond between two like atoms of a non-metal or metalloid to those atoms.", "The remaining notes are on the crystal's structure and ground state.", "In a crystal of molecules, the gap in r²SCAN+rVV10 was typically 35 to 45% narrower than by G₀W₀ in our tests."], "structure": {"cell": {"a": 6.589, "b": 9.152, "c": 9.743, "alpha": 82.27, "beta": 84.64, "gamma": 89.63}, "sites": [["C", "2i", 0.009, 0.1232, 0.2388], ["C", "2i", 0.0092, 0.2136, 0.4578], ["C", "2i", 0.1127, 0.1886, 0.3324], ["C", "2i", 0.1949, 0.8242, 0.5097], ["C", "2i", 0.196, 0.9156, 0.7319], ["C", "2i", 0.2757, 0.4082, 0.9311], ["C", "2i", 0.2857, 0.5141, 0.8147], ["C", "2i", 0.2964, 0.8876, 0.606], ["C", "2i", 0.3094, 0.9806, 0.8375], ["C", "2i", 0.3724, 0.8616, 0.9458], ["C", "2i", 0.3707, 0.5593, 0.2599], ["C", "2i", 0.3814, 0.6662, 0.1435], ["C", "2i", 0.4427, 0.3158, 0.9524], ["C", "2i", 0.4604, 0.5295, 0.7201], ["H", "2i", 0.0927, 0.1044, 0.1416], ["H", "2i", 0.142, 0.3952, 1.0056], ["H", "2i", 0.1573, 0.5863, 0.7957], ["H", "2i", 0.2136, 0.061, 0.886], ["H", "2i", 0.2709, 0.2202, 0.3053], ["H", "2i", 0.2744, 0.8036, 0.4117], ["H", "2i", 0.2355, 0.5453, 0.3329], ["H", "2i", 0.4473, 0.0377, 0.7871], ["H", "2i", 0.4572, 0.9144, 0.583], ["H", "2i", 0.4641, 0.612, 0.6292], ["N", "2i", 0.4534, 0.2045, 0.0618], ["S", "2i", 0.2018, 0.7948, 0.0891], ["Br", "2i", 0.151, 0.3047, 0.5856]], "relaxed_in": "r²SCAN+rVV10", "starting_structure": "a measured one from the Crystallography Open Database"}, "values": {"mean_charges_e": {"C": 0.04, "H": 0.06, "N": -1.28, "S": 0.19, "Br": -0.09}, "charges_of_unlike_sites_e": {"C1": -0.04, "C2": -0.12, "C3": 0.0, "C4": 0.0, "C5": -0.01, "C6": -0.02, "C7": -0.03, "C8": -0.03, "C9": 0.04, "C10": 0.55, "C11": -0.01, "C12": -0.24, "C13": 0.47, "C14": -0.03}, "mean_basin_volumes_Å3": {"C": 10.4, "H": 6.7, "N": 15.2, "S": 25.8, "Br": 35.9}}, "ground_state": {"method": "r²SCAN+rVV10", "program": "our DFT code", "energy_above_hull_meV_per_atom": 225, "magnetic_order": "none"}, "run_times": {"this_property": ["Our DFT code, r²SCAN+rVV10 single point with Bader charges (54 atoms, 72 k-points): 31 s on 16 vCPUs (AMD EPYC)."]}}